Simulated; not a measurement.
{"molecule": "SbCl3(OH2)", "what": "The cross section and rate for the ionisation of aquatrichloroantimony by electrons, with its polarisability, in the gas", "formula": "H2Cl3OSb", "ligands": {"OH2": "aqua"}, "about": "Each species is calculated as one molecule in vacuum, in its lowest form found. Molecules are chosen to fill series, and some have never been made.", "series": ["The ions of MCl3(OH2), in the gas", "The ions of SbCl3L (L neutral), in the gas"], "method": {"structure": "The lowest form found of the neutral, a singlet, from starts that the learned potential OrbMol-v2 proposed. It was relaxed in ωB97X-D3(BJ), in PySCF.", "cross_section": "The binary-encounter-Bethe (BEB) model of Kim and Rudd (Phys. Rev. A 50, 3954), a formula with no fitted constant, on the binding and kinetic energies of Hartree–Fock orbitals from PySCF 2.15.1. Those are in def2-TZVP. The level with the largest share (91%) of the orbital that ωB97X-D3(BJ)'s ion lacks is moved to ωB97M-V's vertical ionisation energy, as is any that lies above that, and the others keep Hartree–Fock's energies, which are often too deep. The rates depend strongly on those levels, so they're rougher than the peak. It's the total over all the ions that a collision gives, but leaves out excitation followed by autoionisation. Orbitals of like energies are listed together. Atoms beyond Ne have that basis uncontracted, and SBKJC core potentials, after Huo and Kim (Chem. Phys. Lett. 319, 576). Ionisation from those cores is left out.", "on_G₀W₀'s_levels": "The same sum, on ωB97X-D3(BJ)'s orbitals in that basis, with their binding energies from PySCF's G₀W₀ (density-fitted, by analytic continuation), and with no level moved. Each estimates a band of the photoelectron spectrum, without spin–orbit coupling, though beyond about 20 eV a real band often breaks up into satellites. Levels that DFT puts deeper than 40 eV only keep DFT's energies, and are marked so. A level's make-up is Löwdin's, in the free atoms' orbitals.", "dipole_and_polarisability": "ωB97M-V without its VV10 term, in PySCF, with all electrons in x2c-TZVPPall and diffuse functions. The polarisability is the electronic part alone, from the dipole in small static fields."}, "checks_against_measurements": ["On 13 measured peak cross sections of main-group molecules (etchants, CO2 and halides of Si, Ga, Ge and Sn), BEB on Hartree–Fock's levels is off by a mean of 1.54 Å² (20.6%), and it misses the limits that were set beforehand (20% in values, 50% in their differences, and 85% of those with the right sign). Its mean signed error is -9.8%, and its largest is 3.71 Å². Its differences between related molecules are 38% off, and 10 of the 11 that are clearly not zero have the right sign. On those 13, BEB on G₀W₀'s levels is off by 22.7%, and misses the limits too. On 7 more (alcohols, oxides of nitrogen and C2H2), which are too few to judge, the two are off by 12.5% and 20.6%, or 16.1% and 19.5% with a rough value for SiMe4.", "The rates, and the cross sections away from the peak, aren't checked.", "On 240 measured photoelectron bands up to 20 eV, of 50 small closed-shell molecules with no metal (matched in order), G₀W₀ is off by a mean of 0.24 eV (1.6%) and at most 1.0 eV, which passes the limit of 3% that was set beforehand. On 58 measured first bands of closed shells, many with heavy atoms, G₀W₀ is off by a mean of 0.15 eV (1.3%) and at most 0.5 eV, which passes the limit of 3% that was set beforehand. Radicals' aren't checked.", "On 16 measured polarisabilities (of hydrides, halides, three metallocenes and OsO4), ωB97M-V is off by a mean of 0.31 Å³ (3.6%), which passes the limit of 6% that was set beforehand, as do its trends. It had no case like this one, so this counts as unchecked."], "vertical_ionisation_energy_eV": {"ωB97M-V": 10.28, "PBE0-D3(BJ)": 10.13, "r²SCAN-D4": 9.99, "B2GP-PLYP-D3(BJ)": 10.24, "CCSD(T)": 10.27}, "Hartree–Fock_orbitals_[binding_eV,kinetic_eV,electrons]": [[10.6, 20.5, 2, "moved to the ionisation energy"], [12.3, 24.4, 4], [12.6, 24.1, 2], [13.2, 23.0, 4], [13.7, 28.5, 2], [14.3, 24.2, 2], [14.8, 20.1, 2], [15.8, 45.9, 2], [17.2, 55.9, 2], [19.9, 15.0, 2], [20.7, 48.7, 2], [29.3, 14.6, 4], [30.4, 12.5, 2], [38.0, 71.2, 2], [560.8, 794.4, 2]], "BEB_cross_section_Å²": {"12 eV": 0.274, "15 eV": 1.89, "20 eV": 5.53, "30 eV": 10.5, "50 eV": 14.5, "70 eV": 15.2, "100 eV": 14.6, "200 eV": 11.4, "500 eV": 6.56, "1000 eV": 3.94}, "its_peak": {"eV": 71, "Å²": 15.2}, "BEB_rate_coefficient_for_Maxwellian_electrons_m³_per_s": {"kT = 2 eV": {"value": 2.7e-16, "with_the_methods'_highest_and_lowest_ionisation_energies": [2.7e-16, 3e-16]}, "kT = 3 eV": {"value": 2.6e-15, "with_the_methods'_highest_and_lowest_ionisation_energies": [2.6e-15, 2.7e-15]}, "kT = 5 eV": {"value": 1.9e-14, "with_the_methods'_highest_and_lowest_ionisation_energies": [1.9e-14, 1.9e-14]}, "kT = 10 eV": {"value": 1e-13, "with_the_methods'_highest_and_lowest_ionisation_energies": [1e-13, 1.1e-13]}}, "on_G₀W₀'s_levels": {"G₀W₀_levels_[binding_eV,kinetic_eV,electrons,make-up]": [[10.4, 22.5, 2, "56% Cl 3p, 20% Sb 5s"], [11.4, 25.1, 4, "98% Cl 3p"], [11.7, 24.3, 2, "99% Cl 3p"], [12.2, 30.3, 2, "81% Cl 3p"], [12.3, 22.6, 2, "99% Cl 3p"], [12.7, 36.6, 2, "61% Cl 3p, 34% O 2p"], [13.3, 23.3, 2, "66% Cl 3p"], [13.9, 20.1, 2, "77% Cl 3p"], [14.3, 33.4, 2, "46% Cl 3p, 35% O 2p"], [15.7, 54.7, 2, "75% O 2p"], [18.5, 19.0, 2, "42% Sb 5s, 27% Cl 3p"], [19.5, 45.0, 2, "60% O 2p, 24% H 1s"], [24.7, 14.7, 4, "91% Cl 3s"], [25.8, 12.2, 2, "76% Cl 3s"], [33.3, 71.5, 2, "70% O 2s, 25% H 1s"], [524.2, 793.8, 2, "100% O 1s", "DFT's"]], "BEB_cross_section_Å²": {"12 eV": 0.381, "15 eV": 2.69, "20 eV": 6.82, "30 eV": 12.3, "50 eV": 16.5, "70 eV": 17.1, "100 eV": 16.3, "200 eV": 12.6, "500 eV": 7.21, "1000 eV": 4.32}, "its_peak": {"eV": 68, "Å²": 17.1}, "BEB_rate_coefficient_for_Maxwellian_electrons_m³_per_s": {"kT = 2 eV": 3.7e-16, "kT = 3 eV": 3.4e-15, "kT = 5 eV": 2.4e-14, "kT = 10 eV": 1.2e-13}, "agreement": "Its first level, at 10.41 eV, is 1% above ωB97M-V's vertical ionisation energy without its spin–orbit shift. Its peak is 13% above that on Hartree–Fock's levels, and its rate at kT = 3 eV is 30% above theirs."}, "in_ωB97M-V": {"dipole_moment_D": 3.2, "mean_polarisability_Å³": 13.9}, "atoms_in_ωB97X-D3(BJ)_Å": "Sb 0.000 0.000 0.000; Cl -2.101 0.388 -0.961; Cl 0.637 2.251 -0.042; Cl -0.805 -0.048 2.196; O 2.303 0.007 1.491; H 2.618 0.914 1.405; H 1.972 -0.066 2.393", "run_times": ["ωB97X-D3(BJ) relaxations of a neutral species, with its vibrations, and its single points in four functionals and with spin–orbit coupling, and its ions at that structure, its Hartree–Fock orbitals and its dipole in small fields, in PySCF (7 atoms): 336 s on 8 vCPUs (AMD EPYC).", "ωB97X-D3(BJ) single points of a neutral and its cation, with the neutral's Hartree–Fock orbitals and G0W0 levels, in PySCF (7 atoms): 78 s on 4 vCPUs (Intel Xeon)."]}